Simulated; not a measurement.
{"formula": "Co2ZnAl", "space_group": "P4/mmm", "property": "electric field gradients and quadrupole couplings", "method": {"name": "r²SCAN", "program": "dft", "known_error": "In our tests on 74 crystals, none a known magnet or with a U, 83 quadrupole couplings lay typically 10% from the measured ones, but small ones can be far off, and in four salts with nearly degenerate d orbitals Fe's Mössbauer splittings were mostly 1.6 to 3 times too large."}, "notes": ["The gradients are for atoms at rest. Vzz is the tensor's principal value of largest size. A coupling is the size of eQVzz/h, for the isotope's tabulated quadrupole moment Q (Stone, IAEA, INDC(NDS)-0833, 2021).", "The gradients are those of the magnetic state, whose order, uneven filling of the orbitals or slight distortion can give a site a gradient or an asymmetry that the structure's symmetry forbids. Where it makes a site's atoms differ, the largest is given. An NQR line leaves out the hyperfine field of that order, which would split it.", "The remaining notes are on the crystal's structure and ground state.", "r²SCAN puts the magnetic metals Cr, Fe and Co too low in energy beside many of their compounds, so one that has been made can seem unstable, most of all where that element is among its competing phases.", "r²SCAN can give a metal moments that are too large, or that the real one lacks, and can choose the wrong order."], "caution": "Some of these results are doubtful; see the notes after them.", "values": {"sites": {"Co": {"Vzz_1e21_V_per_m2": -0.61, "asymmetry": 0.03, "isotope": "59Co", "quadrupole_coupling_size_MHz": 6.22, "highest_NQR_line_MHz": 1.33}, "Zn": {"Vzz_1e21_V_per_m2": 0.69, "asymmetry": 0.79, "isotope": "67Zn", "quadrupole_coupling_size_MHz": 2.02, "highest_NQR_line_MHz": 0.554}, "Al": {"Vzz_1e21_V_per_m2": 0.24, "asymmetry": 0.39, "Vzz_axis": "at right angles to c", "isotope": "27Al", "quadrupole_coupling_size_MHz": 0.84, "highest_NQR_line_MHz": 0.245}}}, "structure": {"cell": {"a": 4.069, "c": 2.808}, "sites": [["Co", "2e", 0, 0.5, 0.5], ["Zn", "1a", 0, 0, 0], ["Al", "1c", 0.5, 0.5, 0]], "relaxed_in": "r²SCAN", "starting_structure": "a calculated one from the Alexandria database"}, "ground_state": {"method": "r²SCAN", "program": "dft", "energy_above_hull_meV_per_atom": 102, "magnetic_order": "antiferromagnetic"}, "notes_on_the_results": {"notes": ["By Löwdin's projections, Al's p orbital along the axis of Vzz holds 0.96 electrons, and the two across it 0.89 each on average. These counts move charge from anions to cations, so they compare only between sites with like neighbours, and to about 0.03 electron. In our tests an imbalance of under 0.2 electron followed the gradient poorly.", "At Co and Zn, a coarser mesh of k-points may change the gradient by up to a quarter, or by 0.04 × 10²¹ V/m² where it is small.", "The remaining notes are on the crystal's structure and ground state.", "Another structure of this formula, one built by analogy with a form of Rh₂ZnAl, in space group Fm-3m, lies 6 meV per atom below the crystal.", "In its magnetic order, a distortion strains the crystal by up to 2.6%, which is averaged out in the structure that is given."]}, "run_times": {"this_property": ["r²SCAN single point with electric field gradients, 2 runs (8 atoms, spin-polarised): 52 s (2,048 k-points) and 1.8 min (17×17×17 k-mesh) on 16 vCPUs (Intel Xeon).", "r²SCAN single point (8 atoms, 2,304 k-points, spin-polarised): 53 s on 16 vCPUs (Intel Xeon).", "Together these used 57 vCPU-minutes."]}}